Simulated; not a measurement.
{"what": "The least recoil energy that knocks SiF₂ off a surface, as in sputtering and in the ion step of plasma atomic layer etching", "surface": "a rearranged form of amorphous SiO₂ with free OH, then modified (added HF: 8 in the cell, or 5.5 per nm²)", "kick": "It's given to the group SiF₂, led by its Si, along the outward normal. All its atoms get the same velocity, whereas a real collision usually hits one. Of a recoil of the Si alone, only 43% would be the motion of the group as a whole, so its threshold could be quite different.", "series": "Other records change the material, its ending, the modifier, its coverage, the kicked atoms or the angle.", "method": "Born–Oppenheimer molecular dynamics in plane-wave PAW DFT, with r²SCAN in VASP, a cutoff of 400 eV and no dipole correction. It has Γ alone, Gaussian smearing of 0.08 eV, whose free energy it follows, and the PAW files F, H, O and Si.", "search": "The kicked atoms are given one common velocity, and the rest start still, at 0 K. Velocity Verlet moves them on VASP's forces, with no thermostat and a time step that keeps each move under about 0.1 Å. As bonds stretch, the electrons are solved again from spin-polarised starts, and a lower state is taken. A trial near the threshold then goes back to about where that state became the lower. The energy that it still gains is added to the outward motion of the kicked atoms and their ligands. A trial ends once the leading atom has turned back, or has come clear, with whatever it carries, by 2.5 Å more than the covalent radii's sum and at least 4 Å, or by 0.8 Å less once it's over the whole slab and pulled by under 0.2 eV/Å. One that does neither in 1.6 ps or 700 steps, or that nears the slab's next image, counts as not leaving. One that is clear counts as leaving if it has energy to spare. That is its kinetic energy along the normal, less the binding that remains and the numerical drift of the total energy, of which a hot molecule, or one with atoms that weren't kicked, is charged only its rise's share. The binding comes from the slab and the fragment calculated apart, each neutral and as it stands. Kicks are tried until one that takes it off and one that doesn't lie within 6%. That assumes that a stronger kick never does less, which can fail where the atom runs into others or can take them with it. Where that seemed likely, a weaker kick was tried too.", "limits": "This is one site and one direction, and counts only the first flight. What leaves is taken to be neutral, and the electrons stay in their lowest state that was found. Their total spin is free to change, which a real flight may be too quick for, and would then cost more. There are no vibrations, which would spread the threshold, and no spin–orbit coupling, which would lower it for a heavy open-shell atom. It isn't the ion energy at which sputtering begins, since an ion passes on only part of its energy, and that has to be turned outwards.", "check_against_measurements": "Three thresholds in r²SCAN were checked against electron-beam damage. A threshold's largest part is the energy to free an atom, which was checked by 24 elements' cohesive energies, without zero-point or spin–orbit terms. In r²SCAN those are a mean of 0.36 eV (6%) off, and the differences between elements 0.51 eV (25%), of which 94% have the right sign. The three thresholds meet the marks that were set beforehand, and those differences miss theirs, of 20%. Neither check has a surface of this sort, so it's unchecked.", "slab": "F₈H₁₆O₅₈Si₂₉, over 145 Å². The slab was cut from a glass that the learned potential PET-MAD-S 1.6 quenched from the melt, and that r²SCAN+rVV10 relaxed to zero stress. Its lower part is held, and the cut bonds there are capped with H or OH. That potential chose which silanols to condense, and annealed the top, and r²SCAN+rVV10 then chose among several forms. This is one patch of 1.5 nm² of one glass, whose sites differ from each other and from other patches'. It has strained small rings, and hollows about 5 Å deep. Its two silanols are a vicinal pair, with no hydrogen bond. One top Si is strongly flattened, and may be unusually reactive. All that, and any count in its name, describes the surface as it was first made. A further search with nothing added, on learned potentials and then in DFT, found a rearranged form, which is the start here. Its energy against the first, in eV a cell, is -2.41 in r²SCAN+rVV10, -2.19 in RPBE and -2.13 in rev-vdW-DF2. Back bonds broken: 4 Si–O. New ones: 4 Si–O. Pairs of tetrahedra that share an edge, which may be unusually reactive: 1, against 0 at first. A real surface needn't have this form. The modified layer is the lowest, in r²SCAN+rVV10 in our DFT code, of those that learned potentials proposed after 9,241 trial structures. A plasma leaves a layer that is less ordered, and often thicker. Its lattice is r²SCAN+rVV10's, from our DFT code. Its free atoms were relaxed in r²SCAN in VASP, to a largest force of 0.04 eV/Å.", "threshold_in_r²SCAN": {"eV": 19.4, "between_eV": [18.81, 19.89], "found": "as the middle of those two kicks, to within 2.8%", "the_Si_leaves_just_above_it_as": "SiF₂O"}, "the_kicked_atoms": {"about": "In r²SCAN, before the kick. Bonds are judged by distance, up to 1.25 times the covalent radii's sum, but none is counted between a compound's cations, and only one for an H on a non-metal. Bader's charges scatter by about 0.1 e between like atoms.", "kicked_mass_Da": 66.1, "depth_of_the_Si_under_the_highest_atom_Å": 2.1, "bonds_to_the_rest_Å": {"Si–O": [1.6, 1.61]}, "bonds_within_the_group_Å": {"Si–F": [1.58, 1.59]}, "Bader_charges_e": {"the_kicked_Si": 3.26, "the_whole_group": 1.59, "mean_of_the_atoms_that_hold_it": {"O": -1.61}}, "the_slab's_gap_on_these_k_points_eV": 6.5}, "frozen_removal_energy": {"about": "The energy to take the kicked atoms far away with every atom frozen, theirs and the slab's, as single points on the r²SCAN structure. The slab and the free atoms are each neutral, and each the lowest that a few starting spins led to. The other methods start from r²SCAN's electronic states, and only rVV10 has long-range dispersion. Nothing relaxes, so it's more than a desorption energy.", "eV": {"r²SCAN": 10.53, "r²SCAN+rVV10": 10.74, "PBEsol": 10.53, "RPBE": 9.28, "HSE06": 10.28}, "the_methods": "agree that it costs energy", "spread_eV": 1.46, "spread_%_of_r²SCAN's": 13.9, "moments_in_r²SCAN_μB": {"free SiF₂": 0, "the slab that is left": 0.0}}, "trials_in_r²SCAN": [{"kick_eV": 15.05, "outcome": "the Si turned back", "after_fs": 181, "steps_calculated": 125, "highest_rise_of_the_group's_centre_Å": 2.85, "gained_by_changes_of_spin_state_eV": 0.03, "drift_of_the_total_energy_%_of_the_kick": 1.5}, {"kick_eV": 18.81, "outcome": "the Si turned back", "after_fs": 156, "steps_calculated": 108, "highest_rise_of_the_group's_centre_Å": 4.02, "gained_by_changes_of_spin_state_eV": 0.01, "drift_of_the_total_energy_%_of_the_kick": 0.2}, {"kick_eV": 19.89, "outcome": "SiF₂O leaves", "after_fs": 184, "steps_calculated": 127, "highest_rise_of_the_group's_centre_Å": 5.5, "kinetic_energy_along_the_normal_eV": 1.36, "binding_that_remains_eV": 0.01, "spare_eV": 1.36, "gained_by_changes_of_spin_state_eV": 0.01, "drift_of_the_total_energy_%_of_the_kick": -0.1}, {"kick_eV": 21.03, "outcome": "SiF₂O leaves", "after_fs": 151, "steps_calculated": 106, "highest_rise_of_the_group's_centre_Å": 6.16, "kinetic_energy_along_the_normal_eV": 4.08, "binding_that_remains_eV": 0.0, "spare_eV": 4.08, "gained_by_changes_of_spin_state_eV": 0.01, "drift_of_the_total_energy_%_of_the_kick": 0.0}, {"kick_eV": 23.51, "outcome": "SiF₂O leaves", "after_fs": 87, "steps_calculated": 65, "highest_rise_of_the_group's_centre_Å": 4.67, "kinetic_energy_along_the_normal_eV": 7.57, "binding_that_remains_eV": 0.08, "spare_eV": 7.5, "gained_by_changes_of_spin_state_eV": 0.01, "drift_of_the_total_energy_%_of_the_kick": 0.0}], "the_slowest_flight_that_left": {"about": "In r²SCAN, after the kick of 19.89 eV. The rise, the kinetic energy and the pull are along the normal, for the centre of mass of the kicked atoms with any ligands that hung on them, less any that have broken away. Their moment is that within the PAW spheres, which hold only part of it.", "columns": ["fs", "rise_Å", "kinetic_energy_eV", "the_cell's_potential_energy_eV", "pull_back_eV_per_Å", "moment_μB"], "rows": [[7.09, 0.53, 17.54, 2.16, 6.28, 0.0], [14.27, 1.02, 14.25, 4.62, 6.99, 0.0], [22.92, 1.54, 10.62, 7.06, 6.82, 0.0], [32.37, 2.02, 7.77, 9.04, 4.96, 0.16], [44.34, 2.55, 5.59, 10.45, 3.73, 0.16], [57.84, 3.05, 3.86, 10.83, 3.16, 0.2], [72.84, 3.5, 2.52, 12.16, 2.98, 0.22], [95.34, 4.01, 1.4, 13.01, -0.39, 0.08], [119.34, 4.51, 1.1, 12.94, 2.91, 0.03], [152.34, 5.02, 0.87, 12.73, -0.49, 0.0]], "hardest_pull_eV_per_Å": 7.07, "at_a_rise_of_Å": 1.17, "as_SiF₂O_comes_clear": {"angle_from_the_normal_deg": 49, "kinetic_energy_of_its_sideways_motion_eV": 1.75, "kinetic_energy_of_its_rotation_and_vibration_eV": 1.07, "kinetic_energy_of_the_slab_eV": 3.44, "largest_move_of_an_atom_of_the_slab_Å": 1.96}}, "tests_of_the_method": {"The frozen removal energy in r²SCAN on a shifted 2×2 mesh": {"eV": 10.53, "difference_eV": 0.0, "difference_%": 0.0}}, "structure": {"about": "In Å, with atoms counted from 0.", "cell": [[12.048, 0.0, 0.0], [-0.184, 12.041, 0.0], [0.0, 0.0, 25.4]], "symbols": ["O", "Si", "Si", "Si", "O", "Si", "O", "O", "O", "O", "O", "O", "O", "O", "O", "O", "Si", "Si", "Si", "Si", "Si", "O", "O", "O", "O", "O", "H", "H", "O", "O", "H", "H", "H", "H", "Si", "Si", "O", "O", "O", "O", "O", "Si", "O", "O", "Si", "O", "O", "O", "Si", "O", "Si", "O", "Si", "Si", "Si", "Si", "O", "O", "O", "Si", "O", "O", "O", "O", "Si", "O", "O", "O", "O", "Si", "O", "O", "O", "O", "Si", "O", "Si", "O", "Si", "Si", "O", "Si", "Si", "O", "O", "O", "Si", "O", "O", "O", "O", "O", "O", "F", "H", "F", "H", "F", "H", "F", "H", "F", "F", "H", "H", "H", "F", "F", "H", "H", "H"], "positions": [[8.161, 3.645, 3.092], [6.606, 3.958, 3.436], [6.571, 8.685, 3.449], [0.771, 0.764, 3.654], [7.192, 10.182, 3.744], [9.444, 3.98, 4.027], [5.076, 8.57, 4.086], [7.549, 7.546, 4.092], [5.941, 2.668, 4.148], [2.237, 0.405, 4.21], [6.488, 5.182, 4.481], [9.145, 0.083, 4.704], [11.695, 0.874, 4.784], [9.067, 5.368, 4.81], [3.884, 10.753, 4.875], [9.703, 2.679, 4.951], [7.654, 6.183, 4.968], [7.948, 10.878, 5.0], [10.2, 1.178, 5.301], [4.285, 9.267, 5.312], [3.326, 0.06, 5.346], [8.806, 9.659, 5.647], [2.968, 8.441, 5.835], [6.863, 11.426, 6.101], [5.329, 9.28, 6.562], [2.308, 11.819, 6.685], [5.891, 4.253, 2.189], [6.495, 8.504, 2.0], [0.771, 2.226, 2.933], [0.269, 11.59, 2.618], [10.634, 4.226, 3.212], [2.94, 4.14, 3.884], [1.397, 2.37, 2.221], [11.44, 11.547, 2.236], [2.922, 4.256, 5.343], [5.319, 2.526, 5.633], [4.442, 1.175, 5.644], [2.761, 5.824, 5.678], [4.324, 3.751, 5.978], [1.725, 3.378, 6.022], [7.331, 6.425, 6.531], [2.844, 7.069, 6.68], [6.532, 2.576, 6.685], [10.229, 1.08, 6.924], [9.15, 9.519, 7.264], [4.179, 7.067, 7.611], [10.644, 9.974, 7.668], [11.6, 3.218, 7.497], [1.169, 3.175, 7.536], [9.002, 7.98, 7.717], [6.998, 11.544, 7.72], [8.897, 3.172, 7.859], [5.044, 8.408, 7.935], [7.707, 7.055, 7.962], [10.305, 2.347, 7.955], [7.426, 2.483, 8.022], [1.538, 6.999, 7.652], [7.742, 0.915, 8.264], [8.065, 10.396, 8.107], [2.064, 0.223, 8.164], [1.773, 1.825, 8.204], [0.535, 11.494, 8.517], [6.461, 7.937, 8.529], [1.679, 4.445, 8.411], [11.393, 10.529, 8.99], [5.56, 11.423, 8.428], [4.179, 9.329, 8.961], [8.021, 5.94, 9.077], [3.063, 11.823, 9.189], [1.277, 5.938, 8.838], [6.589, 3.113, 9.237], [0.009, 9.326, 9.866], [10.554, 1.921, 9.479], [10.398, 11.39, 9.911], [4.374, 10.895, 9.381], [11.821, 6.007, 9.408], [5.844, -1.802, 12.078], [9.759, 5.491, 10.995], [10.61, 0.793, 10.64], [8.21, 5.83, 10.684], [2.202, 15.12, 11.334], [6.183, 3.574, 10.728], [0.128, 8.817, 11.378], [4.782, 10.958, 10.939], [5.993, -3.388, 11.907], [12.044, 1.063, 11.386], [11.282, 5.949, 10.935], [-0.475, 7.353, 11.663], [4.722, 4.244, 10.813], [9.213, 12.974, 11.686], [7.94, 7.245, 11.434], [7.254, 4.669, 11.246], [4.127, 6.798, 11.976], [7.313, -1.199, 12.018], [5.063, 7.941, 11.947], [12.132, 4.843, 11.706], [7.075, 7.715, 11.596], [5.242, -1.404, 13.478], [8.518, 12.305, 11.738], [2.222, 6.329, 10.064], [12.147, 0.675, 12.263], [-2.535, 8.978, 10.699], [-0.427, 9.85, 12.432], [1.53, 15.748, 11.633], [4.37, 5.949, 11.547], [3.269, 7.045, 11.605], [1.687, 8.723, 11.696], [6.257, 2.297, 11.661], [1.702, 14.337, 11.06], [3.7, 15.764, 10.929], [8.883, 8.322, 11.059]], "held_atoms": [0, 1, 2, 3, 4, 5, 6, 7, 8, 9, 10, 11, 12, 13, 14, 15, 16, 17, 18, 19, 20, 21, 22, 23, 24, 25, 26, 27, 28, 29, 30, 31, 32, 33], "kicked_atoms": [82, 102, 106], "direction_of_the_kick": [0, 0, 1], "moves_of_over_0.2_Å_by_the_end_of_the_trial_at_19.89_eV": {"O 39": [-0.02, 0.3, 0.18], "O 40": [0.23, 0.07, 0.04], "O 42": [-0.27, 0.09, 0.17], "O 46": [-0.14, 0.57, -0.19], "O 49": [0.24, 0.18, 0.09], "O 51": [-0.07, 0.04, -0.22], "Si 53": [0.26, 0.14, 0.02], "O 56": [0.14, -0.03, 0.25], "O 61": [-0.06, 0.32, 0.07], "O 63": [-0.31, -0.03, 0.4], "O 65": [-0.1, 0.2, -0.05], "O 67": [0.32, 0.28, 0.14], "Si 69": [0.34, 0.01, 0.31], "O 70": [0.29, 0.23, 0.11], "O 71": [-0.22, -0.18, -0.75], "O 72": [-0.16, 0.11, -0.08], "O 75": [0.77, 0.46, 0.85], "Si 76": [-0.19, 0.11, 0.03], "O 77": [0.39, 0.67, 0.18], "Si 79": [0.35, 0.39, 0.13], "O 80": [0.51, 0.42, -0.01], "Si 81": [0.67, 0.23, 0.16], "Si 82": [-1.51, -2.38, 5.66], "O 83": [-0.16, 0.14, 0.03], "O 84": [-0.31, 0.1, -0.01], "O 85": [-0.04, 0.38, -0.09], "Si 86": [0.31, 0.68, 0.51], "O 87": [-0.58, -0.06, 4.2], "O 88": [0.74, 0.29, 0.47], "O 89": [0.11, 0.2, 0.07], "O 90": [0.02, 0.15, 0.34], "O 91": [0.79, 0.12, 0.03], "O 92": [-0.17, -0.07, 0.58], "H 94": [-0.26, 0.14, 0.22], "F 95": [-0.09, 1.5, 1.25], "F 97": [-0.2, 0.25, -0.02], "H 98": [-0.13, 0.66, -0.07], "F 99": [0.8, -0.44, -0.15], "H 100": [-0.08, 0.59, -0.02], "F 101": [0.29, 0.14, 0.68], "F 102": [-2.13, -4.45, 4.47], "H 103": [1.19, -0.87, 0.4], "H 104": [0.25, 0.07, 1.09], "H 105": [0.21, -0.57, 0.14], "F 106": [-1.95, -2.78, 6.28], "F 107": [0.85, 0.2, 0.1], "H 108": [0.7, 0.71, -0.51], "H 109": [0.7, 0.39, 0.22], "H 110": [0.13, 0.33, 0.59]}}, "run_times": ["r²SCAN relaxation in VASP (111 atoms): 805 s on 32 vCPUs (AMD EPYC).", "single point in VASP (r²SCAN), 7 runs (107 to 111 atoms): 77 to 845 s each on 32 vCPUs (AMD EPYC, Intel Xeon).", "single points of a free atom or molecule in VASP, in several spin states (r²SCAN), 4 runs (3 to 4 atoms): 50 to 336 s each on 16 vCPUs (AMD EPYC, Intel Xeon).", "a leg of a r²SCAN trajectory in VASP, 15 runs (111 atoms): 809 to 4,917 s each on 32 vCPUs (AMD EPYC, Intel Xeon).", "single points in VASP (r²SCAN, r²SCAN+rVV10, PBEsol, RPBE), 2 runs (108 to 111 atoms): 99 to 490 s each on 32 vCPUs (AMD EPYC, Intel Xeon).", "single points of a free atom or molecule in VASP, in several spin states (r²SCAN, r²SCAN+rVV10, PBEsol, RPBE) (3 atoms): 75 s on 16 vCPUs (Intel Xeon).", "r²SCAN single point in VASP, with Bader's charges by critic2 (111 atoms): 96 s on 32 vCPUs (Intel Xeon).", "single points in VASP (r²SCAN, HSE06), 2 runs (108 to 111 atoms): 424 to 1,115 s each on 32 vCPUs (AMD EPYC, Intel Xeon).", "single points of a free atom or molecule in VASP, in several spin states (r²SCAN, HSE06) (3 atoms): 62 s on 16 vCPUs (AMD EPYC)."]}